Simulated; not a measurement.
{"series": "Hf(Cp)* → Hf* + (Cp)* (Cp is cyclopentadienyl, C5H5), on the clean faces of conductors", "what_changes": "the face", "about": "These values are gathered from the members' own records, and the series may have further members that aren't given here. A pair of members is compared in the methods that have both. The methods disagree on it if two put it in opposite orders, each by more than any stated margin, and it's otherwise too close to tell if one is within that margin. Signs are counted likewise. A percentage is null where the mean size is within the margin. Agreement between methods doesn't show that they're right.", "quantities": [{"quantity": "the reaction's energy, in eV", "methods_and_checks": ["Plane-wave PAW DFT. rev-vdW-DF2 made the structures and vibrations, from starts that learned potentials proposed, and r²SCAN+rVV10, optB88-vdW and RPBE are single points on those structures. optB88-vdW is close kin to rev-vdW-DF2, so their agreement shows little, and RPBE has no dispersion, so it binds large fragments too weakly. A star marks what is adsorbed. Each fragment is alone in its cell on a clean face, where a film that grows is crowded and rough. Energies are electronic, with no zero-point energy unless they say so. Against 9 binding energies of H, O and small molecules on Ru, Rh and Ir, derived from measurements, the mean absolute error was 0.33 eV (29% of the mean size) in rev-vdW-DF2, 0.49 (43%) in r²SCAN+rVV10, 0.33 (29%) in optB88-vdW and 0.29 (25%) in RPBE. In rev-vdW-DF2, all of them were too strong. RPBE's error is mostly that of NH₃ and two alkanes, which it binds too weakly or not at all. In rev-vdW-DF2, 7 differences between them of over 0.2 eV (0.61 on average) were 25% off, and 100% had the right sign. So rev-vdW-DF2 missed our pass mark (0.2 eV and 25%, with differences under 50% off and 85% right in sign). Trends between faces are barely tested. No measured case had a halogen, a precursor or a large ligand, or was on Mo or a compound. In all 26 whole reactions that were checked against tabulated enthalpies (of metal halides, carbonyls and RuO₄), all four methods put the way from the gaseous precursor to the film too far uphill, by a mean 1.6 to 1.9 eV a molecule (47% to 57% of the mean size). Their spread doesn't show this error, and how it's shared among the steps is unknown."], "members": [{"member": "HfN(100)", "rev-vdW-DF2": 1.09, "r²SCAN+rVV10": 1.1, "optB88-vdW": 0.98, "RPBE": 1.69}, {"member": "HfSi(210)", "rev-vdW-DF2": 1.49, "r²SCAN+rVV10": 1.83, "optB88-vdW": 1.45, "RPBE": 1.68}], "agreement": {"margin": 0.05, "all methods but RPBE": {"on_each_member's_sign": {"agree": 2, "disagree": 0}, "on_each_pair's_order": {"agree": 1, "disagree": 0}}, "all methods": {"on_each_member's_sign": {"agree": 2, "disagree": 0}, "on_each_pair's_order": {"agree": 0, "disagree": 0, "too_close_to_tell": 1}}, "r²SCAN+rVV10 against rev-vdW-DF2": {"on_each_member's_sign": {"agree": 2, "disagree": 0}, "on_each_pair's_order": {"agree": 1, "disagree": 0}, "mean_difference": 0.175, "mean_absolute_difference_as_percent_of_the_mean_size": 13.6, "mean_absolute_difference_in_changes_between_members_as_percent_of_their_mean_size": 82.5}, "optB88-vdW against rev-vdW-DF2": {"on_each_member's_sign": {"agree": 2, "disagree": 0}, "on_each_pair's_order": {"agree": 1, "disagree": 0}, "mean_difference": -0.075, "mean_absolute_difference_as_percent_of_the_mean_size": 5.8, "mean_absolute_difference_in_changes_between_members_as_percent_of_their_mean_size": 17.5}, "RPBE against rev-vdW-DF2": {"on_each_member's_sign": {"agree": 2, "disagree": 0}, "on_each_pair's_order": {"agree": 0, "disagree": 0, "too_close_to_tell": 1}, "mean_difference": 0.395, "mean_absolute_difference_as_percent_of_the_mean_size": 30.6, "mean_absolute_difference_in_changes_between_members_as_percent_of_their_mean_size": 102.5}}}, {"quantity": "the barrier, as the rise from the reactants to the highest of them, the top and the products, in eV", "methods_and_checks": ["Plane-wave PAW DFT. rev-vdW-DF2 made the structures and vibrations, from starts that learned potentials proposed, and r²SCAN+rVV10, optB88-vdW and RPBE are single points on those structures. optB88-vdW is close kin to rev-vdW-DF2, so their agreement shows little, and RPBE has no dispersion, so it binds large fragments too weakly. A star marks what is adsorbed. Each fragment is alone in its cell on a clean face, where a film that grows is crowded and rough. Energies are electronic, with no zero-point energy unless they say so. Against 15 barriers of small molecules on Ru, Rh, Ir and NiAl, derived from measurements (three are those of functionals that match molecular beams, one of them RPBE), the mean absolute error was 0.41 eV (46% of the mean size) in rev-vdW-DF2, 0.50 (55%) in r²SCAN+rVV10, 0.35 (39%) in optB88-vdW and 0.16 (18%) in RPBE. On average rev-vdW-DF2 put the 7 from the gas 0.56 eV (77%) too low, the 5 splittings on the surface 0.29 eV (31%) too low and the 3 recombinations 0.28 eV (22%) too high. In rev-vdW-DF2, 29 differences between them of over 0.2 eV (0.87 on average) were 58% off, and 86% had the right sign. So rev-vdW-DF2 missed our pass mark (0.2 eV and 25%, with differences under 50% off and 85% right in sign). RPBE met it. Trends between faces are barely tested. No measured case had a halogen, a precursor or a large ligand, or was on Mo or a silicide. In all 26 whole reactions that were checked against tabulated enthalpies (of metal halides, carbonyls and RuO₄), all four methods put the way from the gaseous precursor to the film too far uphill, by a mean 1.6 to 1.9 eV a molecule (47% to 57% of the mean size). Their spread doesn't show this error, and how it's shared among the steps is unknown."], "members": [{"member": "HfN(100)", "note": "On a rigid slab the saddle has no imaginary mode, so its lowest one is left out of the rates. ", "r²SCAN+rVV10": 1.68, "optB88-vdW": 1.51, "RPBE": 2.18}, {"member": "HfSi(210)", "rev-vdW-DF2": 2.06, "r²SCAN+rVV10": 2.36, "optB88-vdW": 1.99, "RPBE": 2.19}]}]}